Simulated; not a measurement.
{"formula": "Y2RhAl3", "space_group": "R-3m", "property": "relaxed structure and formation energy", "method": {"name": "r²SCAN", "program": "dft", "known_error": "On alloys and other crystals with few anions or none in our tests, it missed measured formation enthalpies by 0.05 eV per atom and volumes by 1.5% on average. Its competing phases and elements may have used any of our builds. Put on one zero, their energies agreed within 0.13 meV per atom in nine of ten, but about one magnetic run in fifty ended in another state."}, "notes": ["A learned potential took the relaxation's first steps, and DFT finished it. No distortion of lower symmetry was looked for, except any that an order of spins or orbitals brings, so the crystal may be unstable against one.", "The hull is built from a list of measured and predicted phases of these elements, in the same method. Most of those were relaxed by a learned potential and then loosely by DFT, which in a few left the potential's cell as it was.", "In our tests the cohesive energies of 22 transition metals missed by 0.4 eV per atom on average, and a compound carries its elements' errors in proportion.", "The states at the Fermi level are averaged over about 0.1 eV.", "The formation energy is relative to hcp Y (ferromagnetic in r²SCAN, unlike the real metal; the moments lower that metal by about 40 meV per Y atom), fcc Rh and fcc Al."], "values": {"formation_energy_eV_per_atom": -0.756, "energy_above_hull_meV_per_atom": 24, "cohesive_energy_eV_per_atom": 4.83, "band_gap_eV": 0.0, "states_at_fermi_level_per_eV_per_atom": 0.53, "unenhanced_sommerfeld_coefficient_mJ_per_K2_per_mol_of_atoms": 1.25, "density_g_per_cm3": 5.24, "volume_Å3_per_atom": 19.12, "magnetic_order": "none", "dimensions_of_bonding": 3, "is_polar": false, "nearest_neighbours_Å": {"Rh–Al": 2.71, "Y–Al": 3.17}, "neighbours": {"Y": "9 Al (3 at 3.17 and 6 at 3.20 Å), 3 Rh at 3.22 Å and 4 Y (1 at 3.30 and 3 at 3.35 Å)", "Rh": "6 Al at 2.71 Å and 6 Y at 3.22 Å [icosahedron]", "Al": "2 Rh at 2.71 Å, 4 Al at 2.75 Å and 6 Y (2 at 3.17 and 4 at 3.20 Å) [icosahedron]"}, "lowest_mixture_of_other_formulas": [{"formula": "YAl2", "space_group": "Fd-3m", "share_of_atoms": 0.5, "formation_energy_eV_per_atom": -0.581, "structure_is_from": "the Materials Project"}, {"formula": "YRhAl", "space_group": "Pnma", "share_of_atoms": 0.5, "formation_energy_eV_per_atom": -0.956, "structure_is_by_analogy": true}], "energy_above_that_mixture_meV_per_atom": 12}, "structure": {"cell": {"a": 5.493, "c": 13.168}, "sites": [["Y", "6c", 0, 0, 0.3747], ["Rh", "3a", 0, 0, 0], ["Al", "9d", 0.5, 0, 0.5]], "relaxed_in": "r²SCAN", "before_relaxation": {"source": "a calculated one from the Alexandria database", "space_group": "R-3m", "cell": {"a": 5.516, "c": 13.208}, "sites": [["Y", "6c", 0, 0, 0.3744], ["Rh", "3a", 0, 0, 0], ["Al", "9d", 0.5, 0, 0.5]]}}, "notes_on_the_results": {"notes": ["The crystal lies 24 meV per atom above another structure of this formula, one from Alexandria in space group P6_3/mmc. That structure has a formation energy of −0.781 eV per atom and 19.2 Å³ per atom, and is listed with 12 atoms in its primitive cell. On its own mesh of k-points, that structure's gap is zero in r²SCAN.", "No lower state came from starting with parallel or opposed spins."]}, "run_times": {"relaxation_and_ground_state": ["The learned potential PET-MAD, first guess at the structure, which DFT may not use (6 atoms): 12 s on 4 vCPUs (AMD EPYC).", "r²SCAN single point, 10 runs: from 6 s (6 atoms, 7×7×7 k-mesh, light settings) to 19 s (12 atoms, 200 k-points, spin-polarised, light settings) on 4 vCPUs (Intel Xeon), summing to 1.8 min.", "r²SCAN single point, 2 runs (12 atoms, 200 k-points, spin-polarised, light settings): 6 to 7 s each on 16 vCPUs (AMD EPYC).", "r²SCAN relaxation (6 atoms, 7×7×7 k-mesh, 5 steps): 10 s on 4 vCPUs (Intel Xeon).", "r²SCAN single point with band energies (6 atoms, 432 k-points, bands at 189 k-points): 15 s on 4 vCPUs (Intel Xeon).", "Together these used 13 vCPU-minutes."]}}